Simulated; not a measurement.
{"formula": "Tl2MoCl6", "space_group": "I4/mmm", "property": "magnetic ground state among collinear orders", "method": {"name": "r²SCAN+U+rVV10 (U = 2.7 eV on Mo)", "program": "dft", "known_error": "On oxides and halides with a U in our tests, it told rightly whether a magnet has a net moment or is an antiferromagnet in 158 of 184, missed measured ordered moments by 0.3 μB on average, and gave an order to 10 of 11 that really have none. Its competing phases and elements may have used one too. Put on one zero, their energies agreed within 0.13 meV per atom in nine of ten, but about one magnetic run in fifty ended in another state."}, "notes": ["The moments are spins alone, and a site's is that within a sphere whose radius is about 0.4 of its atom's shortest bond. That holds only a third to three quarters of a 4d or 5d ion's spin.", "The values with spin–orbit coupling rest on a further run, with no atom moved and the spins started along c. All the others leave it out.", "With a U, an order of the d orbitals can distort a crystal far more than it really does."], "caution": "Some of these results are doubtful; see the notes after them.", "structure": {"cell": {"a": 6.79, "c": 10.158}, "sites": [["Tl", "4d", 0, 0.5, 0.25], ["Mo", "2a", 0, 0, 0], ["Cl", "4e", 0, 0, 0.2392], ["Cl", "8h", 0.247, 0.247, 0]], "relaxed_in": "r²SCAN+U+rVV10 (U = 2.7 eV on Mo)", "starting_structure": "a calculated one from the Materials Project"}, "values": {"magnetic_order": "antiferromagnetic", "kind_of_order_is_decided_in_this_method": true, "net_moment_μB_per_formula_unit": 0.0, "site_moments_μB": {"Mo": [1.42, -1.42]}, "with_spin_orbit": {"sizes_of_spin_moments_μB": {"Mo": 1.42}}, "without_it_on_the_same_k_points": {"sizes_of_spin_moments_μB": {"Mo": 1.42}}, "list_of_orders": [{"order": "the ground state's order (spins opposed in none of the Mo–Mo pairs at 6.79 Å and all at 6.99 Å)", "energy_meV_per_magnetic_atom": -5.1}, {"order": "spins opposed in all of the Mo–Mo pairs at 6.79 Å and half at 6.99 Å", "energy_meV_per_magnetic_atom": -3.2}, {"order": "spins opposed in half of the Mo–Mo pairs at 6.79 Å and half at 6.99 Å", "energy_meV_per_magnetic_atom": -2.9}, {"order": "parallel spins", "energy_meV_per_magnetic_atom": 0}]}, "ground_state": {"method": "r²SCAN+U+rVV10", "program": "dft", "energy_above_hull_meV_per_atom": 0}, "notes_on_the_results": {"notes": ["By their coarse meshes of k-points, the list's energies can be several meV off.", "The crystal's relaxation began in space group Fm-3m with 9 atoms in the primitive cell, and didn't keep that symmetry.", "Spins are parallel out to 6.79 Å, and opposed in all of the Mo–Mo pairs at 6.99 Å and in none at 9.60 Å. The spins form alternating (001) layers, 5.1 Å apart. In the usual cubic axes of the undistorted crystal, they are (100) layers.", "This is the lowest state found from five collinear starts. The list's distances and energies, per Mo, are from rougher runs with fewer k-points, on the structure relaxed from parallel spins. With the two compared states relaxed and with the full k-points, this state lies 5.1 meV per Mo below parallel spins. The list leaves out the state without moments, which lies at +1341.", "The electrons with a U may settle in several states, and this is the lowest that a search found in this cell. The orbitals with a U have less symmetry than the starting structure, and the atoms were free to follow. A run that starts from free atoms' orbitals, with high parallel spins, ends instead in a metal. Before DFT's relaxation, which may have begun from a structure that a learned potential had relaxed, that lies 27 meV per atom above the lowest state that a search of the orbitals finds.", "The gap in r²SCAN+U+rVV10 may be too narrow, but a U on Mo or W can also open a gap in a crystal that is really a metal."]}}